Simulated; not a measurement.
{"material": "amorphous SiO₂/largely crystalline HfO₂ with an oxide layer of 50% Sm and 50% Sr", "family": "dipole layers between amorphous silica and largely crystalline hafnia", "design": {"dopant": "Sm", "codopant": "Sr", "share": 50}, "added_cations_1e14_per_cm2": {"Sm": 3.63, "Sr": 3.63}, "method": "Learned potentials made this structure. NEP89 quenched the two films, and PET-MAD relaxed them, and then, with every mass set to 25 u, melted the middle of the stack at 5000 K, held it at 3200 K for 4.5 ps, cooled it to 1400 K in 9 ps and then to 100 K, and relaxed it. r²SCAN in our DFT code at 500 eV (PAW, Γ point, dipole correction) then relaxed it for up to 12 steps, towards 0.12 eV/Å. Atoms tagged 0 stayed where the potentials put them, and those tagged 2 moved as one body. The undoped stacks' and crystalline oxides' values were calculated beforehand in our DFT code, with the same PAW files. A threshold shift is the vacuum step of a blank, which is the same stack with a layer of HfO₂, less this stack's. The learned potential is poor for open 4f shells, so it melted Y in place of Sm, and only the DFT relaxation tells the two apart. There Sm is trivalent, with its 4f electrons held in the core, so their levels are left out of the gap.", "check_against_measurements": "This method missed its check: for six elements, differences between mean shifts were 0.32 V off, where 0.25 was allowed and predicting no change gives 0.44. That supports a large change's direction, and not its size. The other quantities are unchecked. No measured shift was compared for Sm. Measured with Sr alone, in other stacks: the most negative of five caps of unknown dose (Kirsch et al., Applied Physics Letters, 2008), whose shifts were 0.25 to 0.6 V in size (Sivasubramani et al., VLSI Symposium 2007).", "limits": "There is no silicon channel, gate metal or fixed charge, and the layer was put at the interface by hand. The potentials have no explicit long-range electrostatics. PET-MAD's energies favour large dipoles more than r²SCAN's do, so it probably exaggerates differences between layers. The slab's free faces can set its gap. The melt's height is fixed by an assumed volume for each oxide, which the added thickness mostly repeats.", "note": "This is one small glass. Its step scatters from glass to glass by 0.6 to 1.2 V, depending on the layer, so only the mean of many is a prediction. A state's shares are as our DFT code divides it among the atoms, and another division would give other shares.", "caution": "Some of these results are doubtful; see the notes after them.", "zero_of_the_shifts": "The blank only adds HfO₂ to HfO₂, which should shift nothing, yet its vacuum step lies 0.26 ± 0.05 V from that of the stack with no layer, for an unknown cause. So the zero of these shifts is unsure by about that much, and those from the blank were mostly more negative than the measured ones.", "threshold_shift_of_all_cells_V": {"mean": -0.923, "standard_error": 0.067, "cells": 128, "mean_from_the_stack_with_no_layer": -0.659}, "r2SCAN": {"vacuum_step_hafnia_less_silica_eV": 0.961, "slab_gap_eV": 3.245, "highest_filled_state_shares": {"Si": 0.0, "O": 0.95, "Hf": 0.05, "Sr": 0.0, "Sm": 0.0}, "lowest_empty_state_shares": {"Si": 0.25, "O": 0.7, "Hf": 0.0, "Sr": 0.05, "Sm": 0.01}, "threshold_shift_V": -1.923, "largest_force_left_eV_per_angstrom": 0.086, "dopants": {"Sm": {"effective_coordination_number": 5.12, "oxygen_bond_angstrom": 2.342, "share_of_its_oxygens_on_Si": 0.61, "share_of_its_oxygens_on_Hf": 0.56}, "Sr": {"effective_coordination_number": 5.01, "oxygen_bond_angstrom": 2.5, "share_of_its_oxygens_on_Si": 0.43, "share_of_its_oxygens_on_Hf": 0.57}}, "Si_O_Si_bridges": 40, "oxygens_on_one_Si": 16, "O_O_bonds": 0}, "structure_from_the_learned_potentials": {"cell_angstrom": [10.5, 10.5, 29.0], "elements": "Si O Si O O Si Si O Si O O O O Si O Si O O O O Si O Si O O Si Si Si O O O O Si O O Si O O O Si O O O Si O Si O O O O O O O Si Si O O O O O O O Si Si Si O Si O O Si O O Hf Hf Hf Hf Hf O O O Hf Hf O Hf Hf O O O O O O Hf O O O O O O Hf Hf O Hf O O O O O O Hf O O O Hf O Hf O Hf Hf O O O O O Hf O Hf O O O O O Hf Hf O Hf Hf O O O O O O O O O O Sr O Sm Sr Sm O O Sr O Sm O Sr O O Sm O", "tags": "111100101001000000000101111000010101001010100010101100110001111111110011222122222111221121121212111112121112121222121121221212121221122121112122111111111111111111", "positions_angstrom": [[7.84, 5.077, 8.851], [4.708, 0.635, 15.01], [9.923, 2.722, 13.136], [1.013, 3.052, 12.813], [0.617, 8.298, 5.644], [5.634, 7.336, 8.325], [5.059, 9.532, 14.804], [6.863, 6.361, 8.774], [2.393, 2.358, 13.41], [8.092, 10.269, 7.72], [0.619, 5.64, 5.78], [5.082, 7.84, 9.755], [3.835, 1.949, 5.154], [0.667, 4.243, 6.61], [4.625, 6.351, 7.499], [8.202, 0.136, 6.126], [4.425, 3.103, 7.395], [7.179, 9.641, 5.314], [0.771, 4.534, 8.208], [8.822, 2.155, 8.354], [4.677, 1.736, 8.234], [7.504, 4.363, 10.28], [8.435, 2.931, 6.988], [2.781, 8.793, 8.943], [5.923, 6.462, 15.268], [2.037, 6.467, 11.626], [3.056, 0.77, 10.661], [1.352, 7.004, 6.24], [7.817, 1.752, 6.003], [5.42, 7.312, 5.152], [9.778, 3.491, 6.288], [0.211, 8.493, 9.93], [3.579, 0.453, 5.797], [9.445, 1.327, 12.404], [2.006, 3.444, 6.177], [3.714, 8.596, 10.244], [9.753, 10.49, 5.645], [1.272, 7.04, 7.873], [1.648, 0.299, 10.044], [5.799, 8.831, 5.719], [2.916, 1.496, 12.075], [2.869, 7.014, 5.691], [4.129, 10.063, 10.785], [7.788, 0.97, 8.769], [6.238, 1.427, 8.558], [0.658, 9.84, 6.142], [7.843, 6.366, 12.044], [2.009, 0.063, 5.587], [9.313, 5.887, 8.936], [0.725, 9.852, 7.751], [8.025, 0.447, 10.274], [2.153, 5.664, 14.938], [3.978, 0.544, 7.375], [3.627, 3.347, 6.0], [0.723, 6.322, 14.402], [8.921, 3.864, 12.497], [5.976, 8.555, 7.312], [4.214, 4.76, 5.401], [7.401, 4.099, 7.511], [0.958, 6.61, 12.807], [10.025, 5.289, 14.668], [3.846, 1.872, 9.652], [7.671, 4.757, 11.96], [0.504, 5.982, 8.896], [8.061, 0.553, 11.984], [3.265, 5.503, 12.022], [1.268, 9.413, 9.2], [6.239, 4.329, 12.658], [4.566, 9.791, 5.236], [4.319, 6.324, 5.896], [3.767, 3.271, 13.552], [1.238, 5.917, 10.312], [6.914, 4.428, 22.316], [9.502, 2.675, 23.414], [4.252, 9.677, 23.407], [2.366, 4.709, 16.79], [9.504, 9.674, 23.412], [8.355, 0.928, 23.84], [5.505, 6.176, 21.831], [2.784, 6.177, 22.027], [1.668, 4.428, 22.318], [0.826, 6.218, 19.149], [1.44, 4.331, 20.098], [7.484, 9.659, 19.437], [9.501, 6.174, 23.414], [5.546, 4.43, 23.791], [5.912, 6.398, 18.004], [1.514, 1.022, 20.177], [0.295, 7.93, 23.78], [4.166, 1.383, 19.189], [6.013, 3.015, 17.704], [1.668, 7.928, 22.311], [9.856, 2.555, 14.759], [8.354, 4.428, 23.842], [1.702, 7.918, 20.179], [0.295, 4.423, 23.788], [2.222, 2.808, 17.531], [5.995, 9.689, 18.072], [9.754, 8.425, 16.498], [2.587, 2.699, 19.519], [9.424, 10.204, 19.253], [6.917, 7.923, 22.312], [2.81, 7.875, 11.349], [2.781, 2.68, 22.03], [8.102, 8.127, 18.012], [4.129, 3.961, 19.733], [2.664, 6.007, 18.164], [0.257, 2.67, 21.832], [5.692, 2.691, 19.599], [8.036, 6.174, 22.02], [6.978, 7.852, 20.233], [5.502, 2.686, 21.831], [6.918, 0.928, 22.313], [2.781, 9.678, 22.019], [0.812, 9.697, 19.397], [5.544, 0.929, 23.779], [6.162, 4.736, 16.677], [0.618, 1.312, 16.33], [8.355, 7.92, 23.84], [8.066, 5.094, 17.455], [8.03, 2.679, 22.026], [3.105, 7.931, 23.838], [9.508, 5.593, 19.58], [4.252, 2.679, 23.417], [0.304, 7.989, 18.162], [1.666, 0.927, 22.313], [1.737, 0.04, 17.668], [3.104, 0.926, 23.838], [9.914, 2.561, 17.326], [0.254, 9.679, 21.827], [5.545, 7.928, 23.784], [6.457, 8.032, 16.741], [9.298, 4.124, 16.136], [3.104, 4.431, 23.848], [4.253, 6.178, 23.416], [7.693, 6.13, 19.245], [5.504, 9.673, 21.824], [7.3, 3.715, 15.341], [7.001, 1.072, 20.13], [6.987, 4.391, 20.114], [0.26, 6.173, 21.834], [4.27, 4.44, 15.949], [0.295, 0.923, 23.786], [8.028, 9.675, 22.03], [4.982, 8.552, 13.523], [6.656, 9.447, 15.196], [4.505, 3.764, 11.121], [4.406, 8.838, 16.168], [4.053, 0.253, 17.304], [9.426, 2.95, 19.757], [7.223, 7.869, 13.669], [8.068, 9.477, 12.36], [8.216, 7.566, 15.577], [4.225, 6.543, 19.837], [0.415, 5.11, 17.232], [4.209, 5.675, 14.099], [1.968, 1.617, 14.786], [8.5, 8.179, 10.335], [0.51, 7.711, 15.159], [9.919, 10.312, 16.067], [5.9, 2.418, 14.156], [6.798, 1.382, 12.544]]}, "structure_after_r2SCAN": {"cell_angstrom": [10.5, 10.5, 29.0], "elements": "Si O Si O O Si Si O Si O O O O Si O Si O O O O Si O Si O O Si Si Si O O O O Si O O Si O O O Si O O O Si O Si O O O O O O O Si Si O O O O O O O Si Si Si O Si O O Si O O Hf Hf Hf Hf Hf O O O Hf Hf O Hf Hf O O O O O O Hf O O O O O O Hf Hf O Hf O O O O O O Hf O O O Hf O Hf O Hf Hf O O O O O Hf O Hf O O O O O Hf Hf O Hf Hf O O O O O O O O O O Sr O Sm Sr Sm O O Sr O Sm O Sr O O Sm O", "tags": "111100101001000000000101111000010101001010100010101100110001111111110011222122222111221121121212111112121112121222121121221212121221122121112122111111111111111111", "positions_angstrom": [[7.864, 5.095, 8.822], [4.757, 0.6, 14.816], [10.04, 2.798, 13.046], [1.123, 3.119, 12.698], [0.617, 8.298, 5.644], [5.634, 7.336, 8.325], [5.134, 9.501, 14.702], [6.863, 6.361, 8.774], [2.49, 2.438, 13.337], [8.092, 10.269, 7.72], [0.619, 5.64, 5.78], [5.101, 7.848, 9.748], [3.835, 1.949, 5.154], [0.667, 4.243, 6.61], [4.625, 6.351, 7.499], [8.202, 0.136, 6.126], [4.425, 3.103, 7.395], [7.179, 9.641, 5.314], [0.771, 4.534, 8.208], [8.822, 2.155, 8.354], [4.677, 1.736, 8.234], [7.566, 4.321, 10.211], [8.435, 2.931, 6.988], [2.824, 8.818, 8.882], [6.22, 6.574, 15.227], [2.076, 6.526, 11.558], [3.099, 0.798, 10.646], [1.352, 7.004, 6.24], [7.817, 1.752, 6.003], [5.42, 7.312, 5.152], [9.778, 3.491, 6.288], [0.265, 8.511, 9.919], [3.579, 0.453, 5.797], [9.558, 1.395, 12.33], [2.006, 3.444, 6.177], [3.747, 8.642, 10.196], [9.753, 10.49, 5.645], [1.272, 7.04, 7.873], [1.706, 0.32, 10.003], [5.799, 8.831, 5.719], [2.954, 1.454, 12.074], [2.869, 7.014, 5.691], [4.198, 10.104, 10.706], [7.788, 0.97, 8.769], [6.238, 1.427, 8.558], [0.658, 9.84, 6.142], [8.037, 6.394, 11.803], [2.009, 0.063, 5.587], [9.316, 5.929, 8.856], [0.725, 9.852, 7.751], [8.067, 0.465, 10.251], [2.263, 5.734, 14.83], [3.978, 0.544, 7.375], [3.627, 3.347, 6.0], [0.852, 6.456, 14.36], [9.047, 3.931, 12.39], [5.976, 8.555, 7.312], [4.214, 4.76, 5.401], [7.401, 4.099, 7.511], [1.047, 6.739, 12.76], [10.086, 5.498, 14.571], [3.861, 1.915, 9.643], [7.793, 4.801, 11.851], [0.501, 5.985, 8.887], [8.163, 0.621, 11.956], [3.343, 5.593, 11.867], [1.311, 9.43, 9.188], [6.362, 4.481, 12.584], [4.566, 9.791, 5.236], [4.319, 6.324, 5.896], [3.861, 3.331, 13.403], [1.218, 5.941, 10.3], [7.208, 4.596, 22.171], [9.795, 2.843, 23.27], [4.545, 9.846, 23.262], [2.579, 4.809, 16.675], [9.797, 9.843, 23.267], [8.648, 1.097, 23.695], [5.799, 6.344, 21.687], [3.077, 6.345, 21.882], [1.961, 4.596, 22.174], [1.106, 6.386, 19.044], [1.73, 4.517, 19.97], [7.741, 9.834, 19.323], [9.794, 6.342, 23.269], [5.839, 4.599, 23.646], [6.163, 6.563, 17.913], [1.792, 1.176, 20.039], [0.589, 8.098, 23.636], [4.429, 1.536, 19.163], [6.143, 3.072, 17.496], [1.962, 8.097, 22.166], [9.989, 2.691, 14.664], [8.647, 4.596, 23.698], [2.025, 8.07, 20.042], [0.588, 4.592, 23.644], [2.494, 2.914, 17.448], [6.277, 9.864, 17.93], [10.004, 8.614, 16.465], [2.873, 2.867, 19.443], [9.682, 10.363, 19.121], [7.21, 8.091, 22.168], [2.81, 7.96, 11.284], [3.074, 2.848, 21.886], [8.366, 8.279, 17.932], [4.425, 4.139, 19.591], [2.907, 6.142, 18.002], [0.55, 2.838, 21.688], [5.967, 2.841, 19.449], [8.329, 6.342, 21.876], [7.235, 8.026, 20.105], [5.796, 2.854, 21.686], [7.212, 1.096, 22.168], [3.074, 9.847, 21.874], [1.056, 9.852, 19.333], [5.838, 1.098, 23.635], [6.352, 4.891, 16.59], [0.772, 1.437, 16.278], [8.648, 8.089, 23.695], [8.267, 5.213, 17.371], [8.324, 2.848, 21.881], [3.398, 8.1, 23.693], [9.778, 5.78, 19.428], [4.545, 2.848, 23.272], [0.551, 8.144, 18.101], [1.959, 1.096, 22.168], [1.897, 0.158, 17.55], [3.398, 1.094, 23.694], [10.098, 2.7, 17.249], [0.547, 9.847, 21.682], [5.839, 8.096, 23.639], [6.703, 8.195, 16.673], [9.478, 4.262, 16.049], [3.398, 4.599, 23.703], [4.546, 6.346, 23.272], [7.956, 6.3, 19.145], [5.797, 9.842, 21.679], [7.493, 3.892, 15.25], [7.289, 1.252, 19.981], [7.276, 4.526, 19.96], [0.554, 6.341, 21.689], [4.478, 4.611, 15.782], [0.588, 1.091, 23.642], [8.321, 9.843, 21.886], [4.979, 8.398, 13.502], [6.746, 9.494, 14.997], [4.606, 3.818, 11.107], [4.587, 8.86, 16.128], [4.222, 0.437, 17.198], [9.693, 3.16, 19.642], [7.493, 7.815, 13.609], [8.203, 9.544, 12.294], [8.471, 7.776, 15.542], [4.467, 6.683, 19.709], [0.637, 5.21, 17.091], [4.366, 6.052, 13.983], [2.104, 1.762, 14.746], [8.538, 8.273, 10.25], [0.737, 7.858, 15.117], [10.047, 10.484, 15.953], [5.987, 2.528, 14.174], [6.907, 1.469, 12.482]]}, "notes_on_the_results": {"known_limit": "Where our DFT code holds a lanthanide's 4f shell in the core, it uses pslibrary's PAW files with an added f projector. That projector was set by agreement with VASP, so a repeat in VASP isn't wholly independent. "}, "run_times": ["melt and quench of 2 cells with the learned potential PET-MAD, 64 runs (162 atoms): 2,085 to 5,682 s each on 4 vCPUs (AMD EPYC, Intel Xeon).", "r²SCAN relaxation in our DFT code, 128 runs (162 atoms): 158 to 825 s each on 16 vCPUs (AMD EPYC, Intel Xeon).", "HSE06 single point in our DFT code, 4 runs (162 atoms): 717 to 1,024 s each on 16 vCPUs (Intel Xeon)."]}